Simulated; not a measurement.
{"material": "amorphous Ge₅₀Se₅₀", "family": "selector and phase-change alloys", "design": {"base": "Ge", "second": "Se", "second_percent": 50, "third": null, "third_percent": 0, "fourth": null, "fourth_percent": 0}, "nominal_atomic_percent": {"Ge": 50.0, "Se": 50.0}, "method": "One cell of this glass, which learned potentials quenched from the melt and DFT then relaxed. One cell's values scatter about the glass's. The melts were cooled under a load, which was chosen to bring six trial glasses near their measured densities. So fast a quench leaves more disorder than a real glass has, and the composition may really crystallise or unmix. VASP then calculated the cells in r²SCAN+rVV10 at one k-point, without spin. A cell counts as relaxed if no force is over 0.15 eV/Å. A learned potential proposes how the ions follow a strain or a field, and directions in which it slides are pinned. That can leave one cell's modulus a fifth too high. The moduli are Voigt's averages, an upper bound. Neighbours are counted within 0.4 Å of the sum of their covalent radii but not across four-membered rings, and their means are over the atoms. The mean bond length averages each kind of bond's median. The formation energy is from the elements' crystals and molecules, whose runs had their own cutoff and k-meshes, with no correction. The electrons' responses are plain r²SCAN's. The spectrum is of independent electrons on a finer mesh, with the empty bands raised by HSE06's shift. Tauc's line is fitted where α is 100,000 to 400,000 per cm. The index is at 1550 nm, from that spectrum alone. The index leaves out the defects' absorption, below the Tauc gap or under 0.25 eV in r²SCAN. A nearly gapless cell's index can be a fifth from the others'.", "check_against_measurements": {"summary": "Against measurements on chalcogenide films and glasses, this method's mean error, and its root-mean-square error in a change, were: density 3% low and 4% (32 cases, and 1 with no value); Young's modulus 14% low and 20% (32 cases); index 7% high and 11% (18 cases); dielectric constant κ 4% high and 24% (8 cases, and 2 with no value); Tauc gap 22% low and 29% (27 cases). Over amorphous materials of all sorts, they were 1% high and 2% for 50 bond lengths, and 1% high and 13% for 53 coordination numbers. Between like materials the Tauc gap did no better than predicting no change. There were too few cases to judge dielectric constant κ. No formation energy or thermal conductivity was compared.", "properties": {"density": {"bar": "met", "least_change_taken_as_resolved": "10%"}, "Young's modulus": {"bar": "missed, with an error in a change of 20%, against a bar of 13% and 44% for predicting no change", "least_change_taken_as_resolved": "22%"}, "refractive index": {"bar": "missed, with an error in a change of 11%, against a bar of 3.5% and 22% for predicting no change", "least_change_taken_as_resolved": "13%"}, "mean bond length": {"bar": "missed, with an error in a change of 2.7% among films, against a bar of 2% and 22% for predicting no change", "least_change_taken_as_resolved": "4%"}, "mean coordination number": {"bar": "missed, with an error in a change of 13% (15% among films), against a bar of 10% and 69% for predicting no change", "least_change_taken_as_resolved": "17%"}}, "failed": {"Tauc gap, between like materials": "an error in a change of 29%, against a bar of 9% and 24% for predicting no change"}}, "atoms_in_the_cell": {"Ge": 50, "Se": 50}, "density_g_per_cm3": 4.733, "youngs_modulus_gpa": 28.138, "mean_coordination": 3.0, "mean_bond_length_angstrom": 2.463, "formation_energy_ev_per_atom": -0.116, "bulk_modulus_gpa": 20.339, "shear_modulus_gpa": 11.083, "failures": [], "structure_from_the_learned_potential": {"cubic_cell_side_angstrom": 13.926, "positions_angstrom": {"Ge": [[12.597, 7.956, 3.532], [5.832, 6.222, 6.424], [6.136, 8.405, 9.308], [1.315, 10.53, 12.271], [10.151, 1.401, 7.279], [12.119, 7.764, 13.369], [6.69, 3.085, 12.01], [10.435, 11.959, 9.459], [1.788, 4.839, 8.875], [2.158, 7.558, 2.116], [8.973, 3.603, 11.175], [3.629, 12.231, 5.645], [1.586, 13.763, 13.165], [11.773, 0.94, 3.917], [1.781, 3.165, 11.954], [11.989, 3.547, 9.723], [8.065, 9.576, 1.266], [8.617, 5.689, 9.772], [0.741, 0.708, 9.029], [6.353, 9.829, 12.129], [10.449, 9.312, 0.557], [1.545, 9.803, 3.531], [0.843, 2.262, 1.98], [11.707, 13.889, 1.63], [8.976, 8.924, 7.05], [6.733, 11.597, 8.258], [1.492, 0.2, 3.258], [13.16, 11.973, 1.208], [9.926, 2.593, 0.584], [4.041, 4.06, 3.561], [9.713, 5.171, 7.591], [12.13, 4.842, 6.498], [13.889, 6.288, 2.267], [7.503, 11.961, 0.828], [0.396, 11.086, 7.831], [4.11, 5.045, 0.155], [12.044, 10.036, 2.217], [13.848, 4.065, 3.385], [6.324, 2.549, 0.517], [9.651, 13.121, 0.291], [9.423, 9.058, 4.531], [11.863, 9.327, 9.582], [3.436, 1.886, 10.614], [13.38, 7.995, 5.947], [7.428, 11.9, 4.222], [9.085, 7.226, 11.733], [1.457, 11.917, 2.13], [1.782, 6.547, 5.468], [7.907, 3.694, 4.912], [2.581, 3.079, 0.413]], "Se": [[13.476, 12.313, 12.712], [2.558, 12.173, 7.802], [11.612, 7.217, 11.064], [5.96, 12.672, 2.446], [12.638, 5.609, 0.342], [8.078, 9.36, 10.418], [3.436, 0.446, 4.571], [12.987, 1.703, 0.474], [5.457, 3.779, 5.65], [4.19, 1.334, 0.577], [8.391, 3.031, 7.355], [13.751, 0.175, 5.004], [7.208, 9.183, 3.493], [1.234, 4.125, 5.387], [9.126, 11.419, 7.318], [6.369, 12.113, 12.64], [9.185, 4.723, 13.335], [12.332, 2.46, 7.416], [3.191, 7.169, 13.904], [3.792, 6.565, 3.796], [2.966, 6.497, 7.645], [11.304, 8.051, 7.476], [7.929, 1.729, 1.97], [13.693, 2.084, 11.011], [11.572, 3.351, 3.804], [13.762, 10.402, 5.619], [3.726, 10.152, 4.535], [10.473, 11.095, 3.699], [1.743, 5.408, 11.189], [6.265, 6.011, 9.043], [9.496, 0.93, 12.615], [5.872, 9.435, 7.238], [10.301, 11.124, 12.883], [4.477, 9.133, 10.843], [2.44, 13.572, 10.732], [0.268, 8.883, 13.848], [5.928, 12.818, 6.167], [5.063, 4.864, 11.913], [2.865, 11.716, 0.206], [13.364, 5.422, 8.679], [2.77, 2.683, 8.387], [8.322, 6.112, 5.804], [9.764, 0.472, 9.373], [5.708, 1.368, 10.593], [12.685, 12.723, 8.437], [5.899, 4.687, 1.718], [0.407, 9.252, 9.333], [10.345, 7.198, 3.304], [9.899, 0.246, 5.22], [6.529, 8.306, 13.907]]}}, "structure_relaxed_by_dft": {"cubic_cell_side_angstrom": 13.855, "positions_angstrom": {"Ge": [[12.575, 7.939, 3.515], [5.793, 6.231, 6.349], [6.029, 8.353, 9.23], [1.285, 10.545, 12.131], [10.092, 1.393, 7.264], [12.105, 7.679, 13.258], [6.718, 3.0, 11.925], [10.38, 11.872, 9.512], [1.804, 4.867, 8.784], [2.267, 7.536, 2.092], [9.033, 3.487, 11.119], [3.568, 12.095, 5.61], [1.541, 13.715, 13.084], [11.722, 0.958, 3.917], [1.782, 3.215, 11.862], [11.917, 3.61, 9.646], [8.0, 9.513, 1.233], [8.536, 5.649, 9.816], [0.715, 0.745, 8.985], [6.24, 9.813, 12.048], [10.34, 9.148, 0.476], [1.464, 9.683, 3.482], [0.864, 2.261, 1.968], [11.661, 13.783, 1.679], [8.846, 8.87, 7.051], [6.679, 11.544, 8.244], [1.483, 0.18, 3.184], [13.103, 11.861, 1.229], [9.874, 2.617, 0.684], [3.976, 4.038, 3.581], [9.71, 5.236, 7.625], [12.029, 4.857, 6.418], [0.05, 6.297, 2.242], [7.45, 11.903, 0.805], [0.423, 11.015, 7.893], [4.126, 5.014, 0.136], [11.914, 9.926, 2.172], [13.847, 4.083, 3.372], [6.321, 2.492, 0.501], [9.618, 13.052, 0.331], [9.381, 8.961, 4.541], [11.713, 9.22, 9.519], [3.428, 1.91, 10.533], [13.365, 7.963, 5.95], [7.362, 11.83, 4.174], [8.979, 7.229, 11.798], [1.512, 11.805, 2.101], [1.869, 6.689, 5.395], [7.874, 3.694, 4.897], [2.579, 3.091, 0.395]], "Se": [[13.339, 12.268, 12.657], [2.631, 12.054, 7.829], [11.444, 7.098, 10.989], [5.846, 12.551, 2.413], [12.652, 5.548, 0.33], [7.989, 9.265, 10.372], [3.42, 0.396, 4.535], [12.908, 1.679, 0.494], [5.418, 3.745, 5.657], [4.166, 1.31, 0.521], [8.364, 3.051, 7.361], [13.708, 0.204, 4.98], [7.181, 9.1, 3.481], [1.34, 4.24, 5.351], [9.104, 11.368, 7.32], [6.362, 12.112, 12.514], [9.14, 4.719, 13.278], [12.257, 2.466, 7.364], [3.127, 7.092, 13.749], [3.924, 6.549, 3.711], [2.958, 6.6, 7.624], [11.182, 7.963, 7.402], [7.877, 1.665, 2.025], [13.58, 2.125, 10.988], [11.541, 3.37, 3.804], [13.694, 10.392, 5.686], [3.667, 10.0, 4.516], [10.443, 11.017, 3.726], [1.793, 5.45, 11.09], [6.231, 5.942, 8.96], [9.552, 0.934, 12.593], [5.773, 9.415, 7.164], [10.207, 11.037, 12.796], [4.355, 9.181, 10.723], [2.4, 13.523, 10.653], [0.286, 8.878, 13.74], [5.867, 12.727, 6.119], [5.097, 4.787, 11.843], [2.854, 11.657, 0.111], [13.309, 5.435, 8.602], [2.751, 2.688, 8.295], [8.272, 6.107, 5.787], [9.654, 0.456, 9.349], [5.684, 1.313, 10.485], [12.656, 12.67, 8.524], [5.899, 4.604, 1.699], [0.362, 9.143, 9.371], [10.328, 7.09, 3.329], [9.833, 0.265, 5.194], [6.423, 8.27, 13.815]]}}, "run_times": ["melt and quench on a learned NEP in LAMMPS, and an anneal on PET-MAD-S 1.6, 6 runs (100 atoms): 1,397 to 1,467 s each on 4 vCPUs (AMD EPYC).", "r²SCAN+rVV10 relaxation in VASP, 6 runs (100 atoms): 383 to 1,181 s each on 16 vCPUs (AMD EPYC, Intel Xeon).", "r²SCAN response to a field in VASP, 4 runs (100 atoms): 1,326 to 2,323 s each on 16 vCPUs (AMD EPYC, Intel Xeon).", "r²SCAN+rVV10 force constants in VASP, 4 runs (100 atoms): 348 to 622 s each on 16 vCPUs (AMD EPYC, Intel Xeon).", "r²SCAN+rVV10 elastic constants in VASP, 6 runs (100 atoms): 581 to 1,309 s each on 16 vCPUs (Intel Xeon).", "HSE06 levels in VASP, 4 runs (100 atoms): 147 to 205 s each on 16 vCPUs (AMD EPYC, Intel Xeon).", "r²SCAN optical spectrum in VASP, 4 runs (100 atoms): 354 to 462 s each on 16 vCPUs (AMD EPYC, Intel Xeon)."]}